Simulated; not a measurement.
{"formula": "Ga2Nb3S6", "space_group": "R32", "property": "plasma frequency and Fermi velocity", "method": {"name": "r²SCAN+rVV10", "program": "The DFT code and BoltzTraP2 26.3.1", "known_error": "In our tests on 28 metals, its plasma frequencies missed the measured ones by 13% in the median and were mostly too high, most of all in the magnets Fe and FeSn, at 1.7 and 2.6 times the measured."}, "notes": ["BoltzTraP2 interpolated the bands from 1887 irreducible k-points. The sums over the Fermi surface are at 300 K, without spin–orbit coupling. The plasma frequency is Drude's, unscreened. All electrons are taken to have one mean free path λ, which isn't calculated. Correlations that make electrons heavier are left out."], "structure": {"cell": {"a": 5.784, "c": 23.372}, "sites": [["Ga", "6c", 0, 0, 0.1431], ["Nb", "3a", 0, 0, 0], ["Nb", "6c", 0, 0, 0.3333], ["S", "18f", 0.0001, 0.3347, 0.0669]], "relaxed_in": "r²SCAN+rVV10", "starting_structure": "a calculated one, made by putting other elements into a structure from the Materials Project or the Crystallography Open Database and relaxing it with the learned potential PET-OMat"}, "values": {"plasma_frequency_eV": 2.21, "rms_fermi_velocity_1e5_m_per_s": 3.89, "resistivity_times_mean_free_path_1e-16_ohm_m2": 40.5, "lowest_plasma_frequency_eV": 0.39, "highest_plasma_frequency_eV": 2.7, "resistivity_times_mean_free_path_along_best_axis_1e-16_ohm_m2": 27.3, "resistivity_times_mean_free_path_along_worst_axis_1e-16_ohm_m2": null}, "ground_state": {"method": "r²SCAN+rVV10", "program": "dft", "energy_above_hull_meV_per_atom": 88, "magnetic_order": "none"}, "notes_on_the_results": {"notes": ["The plasma frequency is 2.70 eV in the ab plane and 0.39 along c, with a root mean square of 2.21. On their own k-mesh, these sums have 0.25 states per eV and atom at the Fermi level.", "The resistivity times λ is 27.3 × 10⁻¹⁶ Ω m² in the ab plane and 1100 along c, with a harmonic mean of 40.5. A product of over 999 isn't given as a value, since it is only rough, and the k-mesh's noise can make it far too low."]}, "run_times": {"this_property": ["r²SCAN+rVV10 single point with band energies, 7 runs (11 atoms, 196 k-points): from 8 s (bands at 40 k-points) to 61 s (bands at 1,887 k-points) on 16 vCPUs (AMD EPYC), summing to 3.0 min.", "BoltzTraP2, band interpolation and Boltzmann transport, 4 runs (11 atoms, 4 bands): from 3 s (40 irreducible k-points) to 27 s (1,887 irreducible k-points) on 4 vCPUs (AMD EPYC), summing to 39 s.", "Together these used 51 vCPU-minutes."]}}